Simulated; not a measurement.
{"property": "how strain changes a hop's barrier", "host": "α-Al2O3", "formula": "Al2O3", "defect": "N on a site of O paired with a vacancy of O", "symbol": "N_O–v_O", "method": "Plane-wave PAW DFT, in a supercell of 190 sites with one k-point away from Γ, Gaussian smearing of 0.01 eV and no symmetry, at 0 K and without vibrations, dispersion or spin–orbit coupling. The starts are the lowest form and the highest saddle of the lowest path for long-range travel that a search with elastic bands had found in r²SCAN, without strain and with an older build. That path keeps the vacancy within 4.0 Å of the guest. r²SCAN relaxed the atoms to 0.005 eV/Å without strain, and to 0.01 at each strain of the series. The saddle, to twice those forces, came from a minimum-mode search that tested its curvature and order once but not its ends, and was mostly followed by relaxations across that mode and our own Newton steps along it. HSE06 and PBEsol each moved the atoms again, without strain. Each method has its own lattice and elastic constants, and its cutoff's middle is 570 eV in r²SCAN, 510 eV in HSE06 and 510 eV in PBEsol. Each relaxed cell was searched for lower electronic states. A strained one starts from the unstrained structure and magnetic order, so another form may come lower under strain. Dipoles come from the stress less the perfect supercell's, averaged over the defect's own symmetry. Charged formation energies have Kumagai and Oba's correction, with r²SCAN's static permittivity and its slope in the strain. Their dipoles take the band edge's own slope, in place of the program's estimated offset. A barrier is a plain difference of energies.", "known_error": "This kind missed its check against measurements. The main methods missed five measured migration volumes, all small, by 93% of their mean size on average. Only one was in a host with a gap, germanium, where r²SCAN has the right sign but over twice the size. No saddle's anisotropy was checked. A migration volume can depend on the supercell's size, mostly in oxides and Ge. In r²SCAN a larger supercell changed 13 of 77 migration volumes by over 10% and 0.5 Å³, with a median of 19% among those. Ten of them were among the 32 in oxides, and two among the five in Ge.", "definitions": "Strain and stress are positive in tension. The conventional cell's a lies along x and its b in the plane of x and y, and tensors are listed as xx, yy, zz, yz, xz and xy. The elastic dipole is minus the formation energy's slope in the strain, with the atoms' chemical potentials fixed. The relaxation volume is that energy's slope in the pressure, where 1 Å³ is 6.24 meV/GPa. It's the crystal's change of volume at a fixed number of sites. An atom's listed neighbours are only its nearest, and may leave out bonds that are over about a tenth longer. So these volumes and the series leave out the new site that a vacancy's atom may take elsewhere, which its formation volume and enthalpy would include. A charged defect's values depend on where its electrons go, and have the Fermi level tied to the valence band's top unless they name the conduction band. Where a strain splits either edge, dipoles and slopes take its mean. The barrier is the saddle's energy over the lowest form's, which needn't lie beside it, and leaves out the defect's formation. The migration dipole is the saddle's less the mean over the lowest form's orientations, and a positive migration volume means that pressure raises the barrier. Under biaxial strain the crystal is a film on the named plane with a free face, and under uniaxial stress a bar along the named direction with free sides, both by linear elasticity. Slopes are for the printed orientation under each equivalent plane or direction. The series takes at each sign the one that lowers the energy most, as if the defect could turn, and does so for the form and the saddle separately, so it gives the easiest copy of this hop, which needn't be enough for long-range travel. The barrier's slopes hold only while a strain splits the lowest form's orientations by less than kT.", "notes": ["Another form lay within 0.15 eV of the lowest, and could fall below it under strain.", "This charge needn't be the stable one at a given Fermi level.", "The series changes the barrier by more than the margin at which the search met another saddle on this path. No such rival was strained, so at the larger strains this needn't be the barrier to travel."], "host_crystal": {"space_group": "R-3c", "a_b_c_Å": {"r²SCAN": [4.759, 4.759, 12.996], "HSE06": [4.753, 4.753, 12.98], "PBEsol": [4.774, 4.774, 13.014]}, "volume_per_atom_Å3": {"r²SCAN": 8.5, "HSE06": 8.46, "PBEsol": 8.56}, "bulk_modulus_GPa": {"r²SCAN": 255, "HSE06": 258, "PBEsol": 242}, "elastic_constants_in_r²SCAN_GPa": {"C11": 499, "C12": 162, "C13": 119, "C14": 22, "C24": -22, "C33": 503, "C44": 150, "C56": 22, "C66": 168}, "band_gap_eV": {"r²SCAN": 7.15, "HSE06": 8.17, "PBEsol": 6.04}, "gap_under_pressure_meV_per_GPa": {"r²SCAN": 49.6, "HSE06": 51.3, "PBEsol": 49.4}}, "lowest_form": {"charge": 1, "net_spin_μB": 0, "structure_in_r²SCAN": {"point_group_within_0.1_Å": "1", "in_words": "One N has 4 Al at 1.84 to 1.93 Å, and lies 0.19 Å from a site of O, which in the perfect crystal has 4 neighbours at a mean 1.91 Å. A site of O, which in the perfect crystal has 4 neighbours at a mean 1.91 Å, is empty, with 4 Al at 2.13 Å from its middle.", "nearest_atoms_Å": ["N 1.01 0.58 -0.01", "Al 2.06 -0.70 0.81", "Al -0.19 0.78 -1.42", "Al -0.18 0.79 1.42", "Al 2.06 2.01 -0.79", "Al -2.89 -0.70 1.00", "Al -0.16 -2.26 -0.99"]}, "Bader_charges_and_volumes_in_r²SCAN": "N -2.43 e and 15.8 Å³; the perfect host's Al +2.60 e and 3.1 Å³; the perfect host's O -1.73 e and 12.1 Å³", "elastic_dipole_eV": {"r²SCAN": [2.8, 6.1, 13.6, 1.1, -3.5, -2.8], "HSE06": [2.9, 6.1, 13.5, 1.2, -3.6, -2.8], "PBEsol": [2.6, 5.6, 13.1, 1.0, -3.0, -2.5]}, "relaxation_volume_Å3": {"r²SCAN": 4.8, "HSE06": 4.8, "PBEsol": 4.8}, "relaxation_volume_with_the_Fermi_level_at_the_conduction_band_Å3": {"r²SCAN": 12.8, "HSE06": 13.0, "PBEsol": 12.8}}, "saddle": {"charge": 1, "net_spin_μB": 0, "structure_in_r²SCAN": {"point_group_within_0.1_Å": "1", "in_words": "One N has 4 Al at 1.82 to 1.91 Å, and lies on a site of O, which in the perfect crystal has 4 neighbours at a mean 1.91 Å. One O lies between the sites, with 2 Al at 1.66 to 1.70 Å. A site of O, which in the perfect crystal has 4 neighbours at a mean 1.91 Å, is empty, with 4 Al at 2.08 to 2.17 Å from its middle. A site of O, which in the perfect crystal has 4 neighbours at a mean 1.91 Å, is empty, with 4 Al at 2.05 to 2.17 Å from its middle. The host's other largest moves are Al by 0.31 Å.", "nearest_atoms_Å": ["N 1.11 1.10 0.88", "O -0.49 -0.41 -0.35", "Al -0.23 -2.01 0.01", "Al -0.28 1.27 -0.41", "Al 2.08 2.40 0.06", "Al 2.04 -0.31 1.60", "Al -0.16 1.14 2.25", "Al -2.86 -0.35 1.76", "Al 2.26 -0.32 -2.30", "Al -0.42 -1.83 -2.75"]}, "Bader_charges_and_volumes_in_r²SCAN": "N -2.43 e and 14.7 Å³; O -1.70 e and 15.4 Å³", "elastic_dipole_eV": {"r²SCAN": [15.3, 21.1, 16.0, 3.1, 3.0, 0.6], "HSE06": [15.3, 21.0, 16.0, 3.2, 2.8, 0.6], "PBEsol": [13.8, 20.3, 15.0, 2.6, 2.7, 0.6]}, "relaxation_volume_Å3": {"r²SCAN": 10.9, "HSE06": 10.8, "PBEsol": 10.8}, "relaxation_volume_with_the_Fermi_level_at_the_conduction_band_Å3": {"r²SCAN": 18.9, "HSE06": 19.0, "PBEsol": 18.7}}, "hop": {"largest_moves_between_its_ends": "O by (-1.5, 0.2, 2.2) Å", "barrier_eV": {"r²SCAN": 2.66, "HSE06": 2.63, "PBEsol": 2.56}, "migration_dipole_eV": {"r²SCAN": [10.8, 16.6, 2.4, 3.1, 3.0, 0.6], "HSE06": [10.8, 16.5, 2.5, 3.2, 2.8, 0.6], "PBEsol": [9.7, 16.2, 2.0, 2.6, 2.7, 0.6]}, "migration_volume_Å3": {"r²SCAN": 6.1, "HSE06": 6.0, "PBEsol": 6.0}, "slopes_of_the_barrier": {"meV_per_%_of_biaxial_strain": {"(0 0 1)": {"r²SCAN": -263, "HSE06": -261, "PBEsol": -249}}, "meV_per_%_of_strain_under_uniaxial_stress": {"[1 0 0]": {"r²SCAN": -49, "HSE06": -48, "PBEsol": -40}, "[0 1 0]": {"r²SCAN": -113, "HSE06": -110, "PBEsol": -108}, "[1 1 0]": {"r²SCAN": -116, "HSE06": -116, "PBEsol": -114}}}, "classical_rates_with_an_assumed_prefactor_of_1e13_per_s": {"at_400_°C": {"log10_of_hops_per_s": {"r²SCAN": -6.9, "HSE06": -6.7, "PBEsol": -6.1}, "factor_at_1_GPa_of_pressure": {"r²SCAN": 0.52, "HSE06": 0.52, "PBEsol": 0.53}, "range_of_the_methods_in_decades": 0.8}, "at_1000_°C": {"log10_of_hops_per_s": {"r²SCAN": 2.5, "HSE06": 2.6, "PBEsol": 2.9}, "factor_at_1_GPa_of_pressure": {"r²SCAN": 0.71, "HSE06": 0.71, "PBEsol": 0.71}, "range_of_the_methods_in_decades": 0.4}}}, "agreement_of_the_methods": "Each of the defect's volumes and slopes has 3 methods. Of the 9 that aren't close to zero, they agree on every sign, and their range is a median 2% of the largest size.", "series_in_r²SCAN": {"hydrostatic_pressure": {"volume_change_%": [-1.5, 0.0, 1.5], "pressure_GPa": [3.96, 0.0, -3.71], "lowest_form": {"mean_distance_from_N_to_its_4_nearest_Al_Å": [1.869, 1.877, 1.886], "mean_distance_from_an_empty_site_of_O_to_its_neighbours_Å": [2.115, 2.132, 2.149]}, "saddle": {"mean_distance_from_N_to_its_4_nearest_Al_Å": [1.85, 1.858, 1.866], "mean_distance_from_an_empty_site_of_O_to_its_neighbours_less_any_that_has_left_its_site_Å": [2.097, 2.111, 2.123]}, "barrier_eV": [2.804, 2.657, 2.513]}, "biaxial_strain_on_(0 0 1)": {"strain_%": [-2.0, -1.0, 0.0, 1.0, 2.0], "stress_GPa": [-12.97, -6.27, 0.0, 5.85, 11.31], "volume_change_per_unit_strain": 1.53, "lowest_form": {"mean_distance_from_N_to_its_4_nearest_Al_Å": [1.864, 1.871, 1.877, 1.885, 1.892], "mean_distance_from_an_empty_site_of_O_to_its_neighbours_Å": [2.095, 2.113, 2.132, 2.151, 2.169]}, "saddle": {"mean_distance_from_N_to_its_4_nearest_Al_Å": [1.841, 1.85, 1.858, 1.867, 1.876], "mean_distance_from_an_empty_site_of_O_to_its_neighbours_less_any_that_has_left_its_site_Å": [2.084, 2.097, 2.111, 2.123, 2.137]}, "barrier_eV": [3.205, 2.926, 2.657, 2.4, 2.154]}, "uniaxial_stress_along_[1 0 0]_unless_another_is_named": {"strain_%": [-1.0, 0.0, 1.0], "stress_GPa": [-4.31, 0.0, 4.23], "volume_change_per_unit_strain": 0.54, "lowest_form": {"direction": ["[1 0 0]", null, "[0 1 0]"], "mean_distance_from_N_to_its_4_nearest_Al_Å": [1.875, 1.877, 1.881], "mean_distance_from_an_empty_site_of_O_to_its_neighbours_Å": [2.127, 2.132, 2.138]}, "saddle": {"direction": ["[1 0 0]", null, "[1 1 0]"], "mean_distance_from_N_to_its_4_nearest_Al_Å": [1.854, 1.858, 1.861], "mean_distance_from_an_empty_site_of_O_to_its_neighbours_less_any_that_has_left_its_site_Å": [2.107, 2.111, 2.117]}, "barrier_eV": [2.724, 2.657, 2.577]}}, "run_times": ["r²SCAN relaxation and search for lower states of the perfect supercell, in the DFT code (190 atoms): 118 s on 8 vCPUs (AMD EPYC).", "r²SCAN relaxation and search for lower states, in the DFT code (189 atoms): 91 s on 8 vCPUs (AMD EPYC).", "r²SCAN relaxations and searches for lower states under strain of the perfect supercell, in the DFT code, 5 runs (190 atoms): 191 to 291 s each on 8 vCPUs (AMD EPYC).", "r²SCAN relaxations and searches for lower states under strain, in the DFT code (189 atoms): 617 s on 8 vCPUs (AMD EPYC).", "r²SCAN saddle search and search for lower states, in the DFT code (189 atoms): 432 s on 8 vCPUs (AMD EPYC).", "r²SCAN saddle searches and searches for lower states under strain, in the DFT code (189 atoms): 634 s on 8 vCPUs (AMD EPYC).", "HSE06 relaxation and search for lower states of the perfect supercell, in the DFT code (190 atoms): 35 s on one H200.", "HSE06 relaxation and search for lower states, in the DFT code (189 atoms): 22 s on one H200.", "HSE06 saddle search and search for lower states, in the DFT code (189 atoms): 32 s on one H200.", "PBEsol relaxation and search for lower states of the perfect supercell, in the DFT code (190 atoms): 55 s on 8 vCPUs (AMD EPYC).", "PBEsol relaxation and search for lower states, in the DFT code (189 atoms): 59 s on 8 vCPUs (AMD EPYC).", "PBEsol saddle search and search for lower states, in the DFT code (189 atoms): 74 s on 8 vCPUs (AMD EPYC)."]}